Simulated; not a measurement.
{"formula": "TiTaW6", "space_group": "P4/mmm", "property": "plasma frequency and Fermi velocity", "method": {"name": "r²SCAN", "program": "The DFT code and BoltzTraP2 26.3.1", "known_error": "In our tests on 28 metals, its plasma frequencies missed the measured ones by 13% in the median and were mostly too high, most of all in the magnets Fe and FeSn, at 1.7 and 2.6 times the measured."}, "notes": ["BoltzTraP2 interpolated the bands from 168 irreducible k-points. The sums over the Fermi surface are at 300 K, without spin–orbit coupling. The plasma frequency is Drude's, unscreened. All electrons are taken to have one mean free path λ, which isn't calculated. Correlations that make electrons heavier are left out."], "values": {"plasma_frequency_eV": 6.88, "rms_fermi_velocity_1e5_m_per_s": 7.58, "resistivity_times_mean_free_path_1e-16_ohm_m2": 8.65, "lowest_plasma_frequency_eV": 6.81, "highest_plasma_frequency_eV": 7.01, "resistivity_times_mean_free_path_along_best_axis_1e-16_ohm_m2": 8.61, "resistivity_times_mean_free_path_along_worst_axis_1e-16_ohm_m2": 8.74}, "structure": {"cell": {"a": 4.492, "c": 6.359}, "sites": [["Ti", "1a", 0, 0, 0], ["Ta", "1d", 0.5, 0.5, 0.5], ["W", "1b", 0, 0, 0.5], ["W", "1c", 0.5, 0.5, 0], ["W", "4i", 0, 0.5, 0.2486]], "relaxed_in": "r²SCAN", "starting_structure": "a calculated one from the Open Quantum Materials Database"}, "ground_state": {"method": "r²SCAN", "program": "dft", "energy_above_hull_meV_per_atom": 28, "magnetic_order": "none"}, "notes_on_the_results": {"notes": ["The plasma frequency is 6.81 eV in the ab plane and 7.01 along c, with a root mean square of 6.88. On their own k-mesh, these sums have 0.51 states per eV and atom at the Fermi level.", "The resistivity times λ is 8.61 × 10⁻¹⁶ Ω m² in the ab plane and 8.74 along c, with a harmonic mean of 8.65."]}, "run_times": {"this_property": ["r²SCAN single point with band energies, 2 runs (8 atoms, 360 k-points): 13 s (bands at 72 k-points) and 16 s (bands at 168 k-points) on 4 vCPUs (AMD EPYC).", "r²SCAN single point with band energies (8 atoms, 360 k-points, bands at 320 k-points): 11 s on 16 vCPUs (AMD EPYC).", "BoltzTraP2, band interpolation and Boltzmann transport, 2 runs (8 atoms, 8 bands): 11 s (72 irreducible k-points) and 11 s (168 irreducible k-points) on 4 vCPUs (AMD EPYC).", "Together these used 6.3 vCPU-minutes."]}}